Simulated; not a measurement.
{"formula": "LaGa6", "space_group": "P4/nbm", "property": "Seebeck coefficient against doping and temperature", "of": {"carriers": "electrons"}, "method": {"name": "Boltzmann equation at a constant relaxation time, on HSE06's bands with spin–orbit coupling, as our own script fitted them to its levels and r²SCAN's", "program": "The DFT code and BoltzTraP2 26.3.1", "known_error": "In our tests on five undoped semimetals at 300 K, it had the wrong sign in two, and missed the measured coefficients by 8 to 79 μV/K, while it gave another, Fe₂VAl, a false gap of about 1 eV. In later tests with the DFT code on ScAs and WSi₂, whose bands overlap by over 1 eV, it had the right signs, and missed their small coefficients by up to 7 μV/K. Our only test on a doped crystal whose bands overlap by over 0.1 eV in r²SCAN was Cu₃SbSe₄, which is really a semiconductor, and there it missed measured coefficients by up to 370 μV/K."}, "notes": ["Each mass is that of one parabolic band with as many electrons and the same conductivity or Seebeck coefficient. Those are of the electrons alone, and count the undoped crystal's own among them.", "The values without an axis are for grains of all orientations side by side.", "While one sign of carrier conducts, the coefficient depends on how the relaxation time changes with energy, and not on its length. The second set of values has scattering in proportion to the density of states, which in doped crystals missed measurements by more, nearly always falling short, and sometimes had the wrong sign. Among undoped semimetals it had the measured sign in CoSi, NbP, NbAs, TaAs and ScAs, but on r²SCAN's bands not in Fe₂VAl.", "Doping only moves the Fermi level in the static crystal's bands, which is crude at 10²¹ per cm³. Phonon drag and polarons are left out, and whether the crystal can be so doped or so heated isn't calculated.", "The remaining notes are on the crystal's structure and ground state.", "A real form can lie above another if it is made at high pressure or temperature. DFT can also misrank two forms, as r²SCAN puts rutile above anatase, and hcp Co above bcc."], "caution": "Some of these results are doubtful; see the notes after them.", "values": {"seebeck_coefficient_microvolt_per_K": null}, "structure": {"origin_choice": 2, "cell": {"a": 6.084, "c": 7.687}, "sites": [["La", "2c", 0.75, 0.25, 0], ["Ga", "4g", 0.25, 0.25, 0.161], ["Ga", "8m", 0.0186, 0.9814, 0.3422]], "relaxed_in": "r²SCAN", "starting_structure": "a calculated one from the Materials Project"}, "ground_state": {"method": "r²SCAN", "program": "dft", "energy_above_hull_meV_per_atom": 15, "magnetic_order": "none"}, "notes_on_the_results": {"notes": ["The fit to HSE06's levels misses by more than our check allows. The interpolation misses further points by about 19 meV, which is more than our check allows. So the figures are only a guide, and aren't counted as this crystal's values.", "The bands are r²SCAN's, corrected by a fit to HSE06's own levels at 60 k-points. Near the edges the fit misses a point that is left out of it by about 69 meV, on average.", "The bands have an overlap of 1.66 eV, against an overlap of 1.42 eV in r²SCAN with spin–orbit coupling. A narrow gap or an overlap can change much with the method, and these results with it. HSE06 places f bands only roughly, so these results would be unreliable if the narrow f bands of La lay near a band edge, which this calculation doesn't tell.", "Within 0.3 eV of their bottom, the conduction bands have minima at Γ (one valley).", "BoltzTraP2 interpolated the bands from 641 k-points that symmetry leaves distinct, and misses further points in and around the overlap by about 19 meV.", "If the real crystal has a gap, even HSE06 may leave it too narrow or closed, since the structure was relaxed without one, which can move the bonds that set it.", "The undoped crystal's own electrons and holes change the coefficient by 10 μV/K or more up to 10²¹ per cm³ at 300 K, up to 10²¹ at 600 K and up to 10²¹ at 900 K, and the second set's often at heavier doping and lower temperature too. Those values hang on the overlap, and on giving electrons and holes the same relaxation time.", "The undoped values hang on the overlap, and the coefficient above all on the assumption that electrons and holes have the same relaxation time. At 300 K the two sets disagree even in its sign, so the bands alone don't settle it.", "The highest power factor is sought among the dopings of 10¹⁷ to 10²¹ per cm³ that give the coefficient the carriers' own sign, and leave the Fermi level within 0.5 eV of the overlap. At 300, 600 and 900 K its coefficient is under 100 μV/K in size, so the carriers' own conduction of heat would leave a poor thermoelectric.", "The remaining notes are on the crystal's structure and ground state.", "The crystal lies 15 meV per atom above another structure of this formula, one from our own calculations in space group C2/m."]}, "run_times": {"this_property": ["r²SCAN+SOC single point with band energies, 15 runs (14 atoms, 192 k-points): from 24 s (bands at 6 k-points) to 60 s (bands at 69 k-points) on 16 vCPUs (AMD EPYC), summing to 11 min.", "Gaussian-process model of a hybrid's correction to the bands, 5 runs: 1 to 2 s each on 4 vCPUs (AMD EPYC), summing to 6 s.", "HSE06+SOC single point with band energies, 9 runs (14 atoms, 3×3×3 k-mesh, bands at 6 k-points, light settings): 4.9 to 6.2 min each on 32 vCPUs (AMD EPYC), summing to 50 min.", "BoltzTraP2, band interpolation and Boltzmann transport (14 atoms, 20 bands, 641 irreducible k-points): 10 s on 4 vCPUs (AMD EPYC).", "BoltzTraP2, band interpolation and search for valleys (14 atoms, 20 bands, 641 irreducible k-points): 8 s on 4 vCPUs (AMD EPYC).", "Together these used 30 vCPU-hours."]}}